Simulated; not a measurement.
{"formula": "Sc3RuPd2Ga3", "space_group": "P-62m", "property": "electric field gradients and quadrupole couplings", "method": {"name": "r²SCAN", "program": "our DFT code", "known_error": "In our tests on 74 crystals, 83 quadrupole couplings of various elements lay typically 10% from the measured ones, and within 25% four times in five, though small ones can be far off."}, "notes": ["The gradients are for atoms at rest. Vzz is the tensor's principal value of largest size. A coupling is the size of eQVzz/h, for the isotope's tabulated quadrupole moment Q (Stone, IAEA, INDC(NDS)-0833, 2021).", "The gradient at Pd is what is left of large parts that cancel. In our repeats of gradients over 0.3 × 10²¹ V/m² that passed our other checks, our DFT code's and VASP's sizes differed by over a quarter at 3 of 36 sites of Pd and 12 of 55 of Pt."], "caution": "Some of these results are doubtful; see the notes after them.", "structure": {"cell": {"a": 7.348, "c": 3.241}, "sites": [["Sc", "3f", 0.3832, 0, 0], ["Ru", "1a", 0, 0, 0], ["Pd", "2d", "1/3", "2/3", 0.5], ["Ga", "3g", 0.722, 0, 0.5]], "relaxed_in": "r²SCAN", "starting_structure": "a calculated one from the Open Quantum Materials Database"}, "values": {"sites": {"Sc": {"Vzz_1e21_V_per_m2": 0.75, "asymmetry": 0.86, "isotope": "45Sc", "quadrupole_coupling_size_MHz": 4.01, "highest_NQR_line_MHz": 0.79}, "Ru": {"Vzz_1e21_V_per_m2": 9.95, "asymmetry": 0.0, "isotope": "101Ru", "quadrupole_coupling_size_MHz": 111, "highest_NQR_line_MHz": 33.2}, "Pd": {"Vzz_1e21_V_per_m2": 14.6, "asymmetry": 0.0, "isotope": "105Pd", "quadrupole_coupling_size_MHz": 233, "highest_NQR_line_MHz": 69.8}, "Ga": {"Vzz_1e21_V_per_m2": 5.62, "asymmetry": 0.31, "Vzz_axis": "along c", "isotope": "69Ga", "quadrupole_coupling_size_MHz": 23.3, "highest_NQR_line_MHz": 11.8}}}, "ground_state": {"method": "r²SCAN", "program": "our DFT code", "energy_above_hull_meV_per_atom": 2, "magnetic_order": "none"}, "notes_on_the_results": {"notes": ["By Löwdin's projections, Ga's p orbital along the axis of Vzz holds 0.72 electrons, and the two across it 0.89 each on average. These counts move charge from anions to cations, so they compare only between sites with like neighbours, and to about 0.03 electron. In our tests an imbalance of under 0.2 electron followed the gradient poorly.", "At Sc, Ru and Pd, a coarser mesh of k-points may change the gradient by up to a quarter, or by 0.04 × 10²¹ V/m² where it is small.", "Where the asymmetry is near 1, Vzz's sign and axis say little."]}, "run_times": {"this_property": ["Our DFT code, r²SCAN single point with electric field gradients (9 atoms, 3,025 k-points): 18 s on 16 vCPUs (AMD EPYC).", "Our DFT code, r²SCAN single point with electric field gradients (9 atoms, 1,620 k-points): 45 s on 4 vCPUs (AMD EPYC).", "Our DFT code, r²SCAN single point (9 atoms, 735 k-points): 31 s on 4 vCPUs (AMD EPYC).", "Together these used 9.9 vCPU-minutes."]}}